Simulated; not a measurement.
{"material": "amorphous SnO₂", "defect": "P in place of O", "method": "These results are calculated by density functional theory, in the hybrid HSE06 unless a key names another functional. The film is modelled by 6 periodic cells, with no surface, which were chosen from 8 for a low energy and a wide gap. First the learned potential PET-MAD-S 1.6 quenched them from the melt at about 60 K/ps, with springs to keep hot anions from pairing. r²SCAN then aged each by keeping whichever of over 100 local disturbances lowered it, and r²SCAN+rVV10 relaxed it to zero stress. Plain r²SCAN then relaxed its atoms once more. Each site is a random O atom of a cell. The film only relaxes about the defect, and isn't melted or annealed with it, so an impurity that was there during growth may be bonded otherwise. Our plane-wave PAW DFT code relaxed each charge at fixed volume and spin, first in r²SCAN (500 eV) from distorted starts and from the neighbouring charges' structures, and then in HSE06 (450 eV) from the best of those, at the k-point (¼, ¼, ¼), with Γ too for the band edges. Spin–orbit coupling and zero-point motion are left out. Charged cells have Kumagai and Oba's correction, and vertical levels that of Gake et al., both in our own code, with the film's dielectric constants from perturbation theory in r²SCAN, at Γ in one to three of its cells.", "known_error": "In our tests, mostly on vacancies, H and main-group guests in oxides and nitrides, a site's thermodynamic level in HSE06 moved by 0.05 eV in VASP at the same structures (root mean square), by 0.2 in a cell four times as large, and by 0.2 with 60% more starts, which moved a mean of six sites by 0.1. Most hardly moved, and a few by 1 eV or more. Those starts moved HSE06's vertical levels by 0.4 eV, and formation energies in both HSE06 and r²SCAN by 0.2, apart from two sites in Si₃N₄. Where we compared them, HSE06's gaps of such cells lay from about 1.5 eV under measured ones (SiO₂ and AlN) to about 1 over (Nb₂O₅), so whether a level near an edge is in a real film's gap isn't settled.", "check_against_measurements": "In HSE06, eleven vertical levels in amorphous oxides were 0.9 eV from measured absorption, photoemission and detrapping energies (root mean square), which misses our bar of 0.6, though an absorption also has the attraction that these leave out. The error in a change was 1.2 eV, against 2.1 for predicting none. HSE06's thermodynamic levels in two silicate glasses failed against redox potentials in melts: under 80% of pairs were in order, and changes were worse than predicting none. A melt compensates each charge and these cells don't, and the errors follow the defect's charge, by about 1 eV for each unit.", "warnings": [], "definitions": "A level is the Fermi level at which two relaxed charges are equal in energy, whatever barrier lies between them. A vertical level keeps the atoms of its first charge, and has no attraction between electron and hole. Each method's edges are its own highest filled and lowest empty levels of the same cell with nothing added. They can be tail states, and they and the film's own traps can lie on the miscoordinated atoms that a fast quench leaves. U is the level at which a charge gains an electron less that at which it loses one. It is given only at sites where every carrier is on or beside the defect, so its mean needn't be the difference of the mean levels. A carrier counts as spread if under about half of it lies in a sphere of 15 atoms' volume. So small a cell can't hold a shallow, hydrogen-like state. A state with no unpaired electron is spin-restricted. Each method has its own state of each charge, which is the lowest that it found, except that one with a spread carrier has to be 0.7 eV lower to count, and one with a carrier trapped elsewhere 0.5 eV. Charges that weren't tried can be lower, as the film itself can trap further carriers. A bond is any contact within 0.45 Å of the covalent radii's sum that no third atom bridges at over 80°. Formation energies have the Fermi level at the method's own valence edge, and exchange atoms with black P and O₂ molecules. They leave out what the glass itself gained, where undoing the defect shows a gain. An atom's spin or share is that in its Voronoi cell.", "charges_tried": ["+1", "0", "−1"], "site": "3 of 6", "place_angstrom": [7.3, 2.16, 9.53], "bonds_of_the_O_that_was_there_in_r2scan": "Sn at 2.00, Sn at 2.05, Sn at 2.07 Å", "the_host_cells_atoms_by_number_of_bonds_in_r2scan": {"O": {"2": 6, "3": 63, "4": 1}, "Sn": {"5": 7, "6": 26, "7": 2}}, "structure_before_relaxing_made_from_the_r2scan_host": {"lattice_angstrom": [[11.055, -0.029, 0.294], [-0.033, 10.935, 0.009], [0.3, 0.011, 10.992]], "positions_angstrom": {"O1": [2.7, 7.37, 2.91], "O2": [2.78, 3.49, 9.49], "O3": [1.18, 5.95, 7.77], "O4": [7.9, 0.56, 2.01], "O5": [6.84, 5.52, 5.98], "O6": [4.8, 1.74, 8.73], "O7": [2.61, 1.46, 0.22], "O8": [8.23, 10.65, 9.56], "O9": [5.56, 3.01, 2.91], "O10": [2.59, 2.99, 2.46], "O11": [0.61, 1.98, 4.52], "O12": [7.83, 2.96, 0.97], "O13": [1.97, 9.09, 0.44], "O14": [7.21, 7.08, 8.13], "O15": [4.06, 9.74, 4.47], "O16": [9.7, 3.33, 2.94], "O17": [9.35, 5.8, 1.51], "O18": [0.13, 1.37, 2.03], "O19": [7.12, 10.46, 4.66], "O20": [9.08, 8.6, 1.82], "O21": [4.28, 8.81, 1.6], "O22": [10.06, 2.0, 10.49], "O23": [0.79, 4.03, 0.92], "O24": [5.97, 6.22, 0.98], "O25": [1.01, 0.75, 8.56], "O26": [8.16, 2.06, 5.32], "O27": [6.03, 9.34, 8.86], "O28": [4.52, 7.63, 10.32], "O29": [3.42, 7.42, 5.32], "O30": [0.66, 7.01, 1.48], "O31": [7.35, 5.45, 2.99], "O32": [8.42, 9.14, 6.77], "O33": [9.36, 4.67, 5.61], "O34": [11.0, 7.51, 10.44], "O35": [6.04, 3.33, 7.26], "O36": [6.68, 8.38, 2.82], "O37": [2.47, 0.24, 2.85], "O38": [9.8, 6.7, 7.44], "O39": [1.32, 10.71, 5.54], "O40": [7.27, 4.78, 9.84], "O41": [4.96, 6.11, 3.9], "O42": [10.12, 9.22, 8.73], "O43": [9.99, 0.81, 7.36], "O44": [6.08, 8.06, 5.68], "O45": [10.35, 4.78, 9.79], "O46": [9.61, 10.64, 4.34], "O47": [6.77, 0.32, 7.13], "O48": [5.82, 0.34, 11.05], "O49": [1.97, 8.74, 7.93], "O50": [0.37, 9.19, 2.78], "O51": [0.8, 8.02, 5.4], "O52": [0.29, 5.29, 3.59], "O53": [10.34, 10.58, 0.36], "O54": [3.63, 10.47, 9.78], "O55": [4.91, 3.15, 0.35], "O56": [4.92, 1.18, 5.28], "O57": [8.94, 3.64, 7.96], "O58": [3.32, 3.18, 4.81], "O59": [4.87, 0.6, 2.34], "O60": [3.58, 5.29, 1.36], "O61": [2.79, 1.67, 7.18], "O62": [4.0, 9.92, 7.06], "O63": [9.13, 7.14, 4.39], "O64": [0.76, 3.43, 7.0], "O65": [2.23, 6.09, 10.35], "O66": [4.82, 5.15, 9.44], "O67": [7.8, 7.72, 10.59], "O68": [3.83, 4.72, 6.84], "O69": [4.14, 7.02, 7.84], "Sn70": [6.36, 0.38, 9.14], "Sn71": [0.6, 0.09, 3.59], "Sn72": [5.4, 4.9, 2.38], "Sn73": [7.77, 3.66, 6.32], "Sn74": [5.52, 10.23, 5.81], "Sn75": [8.55, 0.24, 6.04], "Sn76": [9.24, 5.21, 3.61], "Sn77": [0.81, 7.29, 3.57], "Sn78": [3.79, 1.7, 3.6], "Sn79": [10.53, 4.81, 7.51], "Sn80": [4.91, 6.32, 6.04], "Sn81": [0.67, 3.3, 2.94], "Sn82": [11.03, 5.66, 0.33], "Sn83": [9.44, 1.77, 1.52], "Sn84": [8.13, 9.8, 3.11], "Sn85": [8.03, 7.24, 6.11], "Sn86": [2.89, 7.26, 0.87], "Sn87": [6.24, 6.55, 9.92], "Sn88": [2.47, 9.07, 5.92], "Sn89": [3.48, 10.6, 0.98], "Sn90": [10.24, 0.2, 9.46], "Sn91": [7.72, 7.06, 1.58], "Sn92": [4.29, 2.73, 6.44], "Sn93": [2.8, 3.56, 0.54], "Sn94": [4.01, 8.82, 8.76], "Sn95": [5.76, 3.44, 9.37], "Sn96": [8.09, 8.77, 8.82], "Sn97": [11.02, 8.85, 1.03], "Sn98": [0.84, 1.53, 6.55], "Sn99": [8.79, 3.51, 10.0], "Sn100": [0.28, 7.73, 8.12], "Sn101": [2.98, 5.4, 8.56], "Sn102": [2.83, 1.33, 9.2], "Sn103": [4.58, 8.09, 3.49], "Sn104": [6.19, 1.75, 1.34], "P105": [7.3, 2.16, 9.53]}}, "gap_in_hse06_ev": 2.38, "gap_in_r2scan_ev": 1.26, "levels": [{"charges": "+1/0", "above_valence_edge_in_hse06_ev": null, "below_conduction_edge_in_hse06_ev": null, "notes_on_hse06": ["Here there is no value, as a carrier is spread over the cell at charge 0."]}, {"charges": "0/−1", "above_valence_edge_in_hse06_ev": null, "below_conduction_edge_in_hse06_ev": null, "notes_on_hse06": ["Here there is no value, as a carrier is spread over the cell at charge 0 and −1."]}], "states_in_hse06": [{"charge": "+1", "unpaired_electrons": 0, "carriers": "some trapped elsewhere in the film", "lowest_of_the_charges_tried_at_fermi_levels": "throughout the gap", "formation_energy_in_r2scan_ev": 0.89, "correction_included_in_hse06_ev": 0.89, "bonds_of_the_added_P": "O at 1.55, O at 1.59, O at 1.61 Å", "new_bonds_between_anions": ["O26–P105 at 1.61 Å", "O35–P105 at 1.59 Å", "O57–P105 at 1.55 Å"], "shortest_new_or_shortened_unbridged_contacts_between_the_films_cations": ["Sn76–Sn77 at 2.72 Å"], "trapped_pairs": [{"what": "a pair of electrons", "mainly_on": [{"atom": "Sn76", "share": 0.16, "from_the_added_atom_angstrom": 5.5, "bonds": "O at 2.01, O at 2.09, O at 2.13, O at 2.27, Sn at 2.72 Å"}, {"atom": "O52", "share": 0.15, "from_the_added_atom_angstrom": 6.1, "bonds": "Sn at 1.93, Sn at 1.99 Å"}]}, {"what": "a pair of electrons", "mainly_on": [{"atom": "Sn104", "share": 0.32, "from_the_added_atom_angstrom": 5.4, "bonds": "O at 2.19, O at 2.20, O at 2.30, O at 2.38, O at 2.49 Å"}, {"atom": "O9", "share": 0.11, "from_the_added_atom_angstrom": 4.3, "bonds": "Sn at 1.99, Sn at 2.02, Sn at 2.49 Å"}, {"atom": "O59", "share": 0.11, "from_the_added_atom_angstrom": 6.5, "bonds": "Sn at 1.99, Sn at 2.03, Sn at 2.30 Å"}]}], "unpaired_electrons_tried_in_either_method": [0, 2], "starts": {"HSE06": 3, "r²SCAN": 21}, "largest_force_ev_per_angstrom": 0.032, "relaxed_positions_of_atoms_that_moved_over_0.15_angstrom": {"O1": [2.67, 7.62, 2.93], "O4": [8.25, 0.02, 1.98], "O5": [6.72, 5.57, 5.8], "O6": [4.95, 1.81, 8.94], "O7": [2.32, 1.45, 0.1], "O9": [6.6, 3.81, 3.16], "O10": [2.37, 2.78, 2.43], "O11": [1.04, 1.96, 4.55], "O12": [8.47, 2.68, 1.46], "O13": [1.81, 9.04, 0.38], "O14": [7.08, 7.04, 8.29], "O15": [4.09, 9.53, 4.45], "O16": [9.87, 4.21, 3.72], "O17": [9.06, 5.47, 0.83], "O18": [-0.11, 1.61, 2.35], "O20": [9.13, 8.16, 1.86], "O21": [4.16, 8.85, 1.37], "O22": [9.97, 1.92, 10.33], "O23": [0.57, 4.06, 1.0], "O24": [5.88, 5.98, 1.16], "O25": [1.13, 0.82, 8.41], "O26": [8.09, 2.65, 5.74], "O27": [6.08, 9.48, 9.11], "O28": [4.46, 7.46, 10.32], "O29": [3.12, 7.28, 5.52], "O31": [8.14, 6.04, 3.36], "O32": [8.24, 9.1, 7.05], "O33": [9.25, 5.59, 5.76], "O35": [6.12, 3.28, 7.06], "O37": [2.33, 0.01, 2.83], "O38": [9.67, 6.79, 7.91], "O40": [7.27, 4.47, 10.21], "O41": [4.91, 6.29, 3.84], "O44": [6.03, 8.1, 5.81], "O45": [10.49, 4.54, 9.7], "O46": [9.65, 10.86, 4.65], "O47": [6.67, 0.32, 7.01], "O48": [6.87, 1.69, 10.69], "O49": [2.12, 8.75, 8.13], "O50": [-0.27, 9.65, 2.53], "O51": [0.76, 8.03, 5.87], "O52": [1.59, 4.79, 4.22], "O53": [10.48, 10.51, 0.16], "O55": [4.57, 3.31, 0.94], "O56": [4.62, 1.08, 5.11], "O57": [8.45, 3.96, 7.87], "O58": [4.2, 3.37, 4.1], "O59": [4.59, 0.66, 1.82], "O60": [3.22, 5.32, 1.53], "O61": [2.91, 2.02, 7.09], "O63": [8.94, 8.08, 4.75], "O64": [0.23, 3.43, 6.71], "O66": [4.91, 4.92, 9.42], "O67": [7.65, 7.62, 10.7], "O68": [3.84, 4.72, 6.67], "Sn70": [6.56, 0.5, 9.05], "Sn72": [4.9, 4.71, 2.55], "Sn73": [7.95, 4.35, 4.51], "Sn75": [8.54, -0.01, 6.22], "Sn76": [10.01, 6.46, 3.97], "Sn77": [1.58, 6.71, 4.34], "Sn78": [3.63, 1.5, 3.35], "Sn79": [10.28, 4.88, 7.65], "Sn81": [0.59, 3.43, 3.16], "Sn83": [9.73, 1.11, 1.22], "Sn84": [8.49, 9.48, 3.35], "Sn85": [7.92, 7.19, 6.33], "Sn86": [2.71, 7.22, 0.89], "Sn87": [6.17, 6.37, 10.01], "Sn88": [2.47, 9.13, 6.11], "Sn89": [3.08, 10.55, 0.9], "Sn90": [10.32, 0.23, 9.24], "Sn91": [7.65, 6.85, 1.6], "Sn92": [4.42, 2.89, 6.07], "Sn93": [2.48, 3.54, 0.59], "Sn95": [5.71, 3.24, 10.14], "Sn96": [8.15, 8.66, 9.03], "Sn97": [10.91, 8.71, 1.03], "Sn99": [9.01, 3.75, 10.79], "Sn100": [0.38, 7.75, 8.0], "Sn102": [2.93, 1.41, 9.1], "Sn103": [4.72, 8.2, 3.14], "Sn104": [6.69, 1.57, 2.07], "P105": [7.62, 2.8, 7.26]}}, {"charge": "0", "unpaired_electrons": 1, "carriers": "some spread over the cell", "bonds_of_the_added_P": "O at 1.56, O at 1.59, O at 1.61 Å", "new_bonds_between_anions": ["O26–P105 at 1.61 Å", "O35–P105 at 1.59 Å", "O57–P105 at 1.56 Å"], "shortest_new_or_shortened_unbridged_contacts_between_the_films_cations": ["Sn76–Sn77 at 2.72 Å"], "atoms_with_most_spin": [{"atom": "Sn104", "spin": 0.04, "from_the_added_atom_angstrom": 5.4, "bonds": "O at 2.20, O at 2.21, O at 2.32, O at 2.42, O at 2.50 Å"}], "unpaired_electrons_tried_in_either_method": [1], "starts": {"HSE06": 2, "r²SCAN": 22}, "largest_force_ev_per_angstrom": 0.023, "relaxed_positions_of_atoms_that_moved_over_0.15_angstrom": {"O1": [2.67, 7.61, 2.92], "O4": [8.26, 0.0, 1.97], "O5": [6.74, 5.58, 5.79], "O6": [4.95, 1.81, 8.93], "O7": [2.31, 1.44, 0.1], "O9": [6.61, 3.82, 3.17], "O10": [2.36, 2.78, 2.42], "O11": [1.04, 1.97, 4.54], "O12": [8.49, 2.68, 1.46], "O13": [1.81, 9.04, 0.37], "O14": [7.08, 7.05, 8.28], "O15": [4.09, 9.53, 4.45], "O16": [9.86, 4.2, 3.71], "O17": [9.06, 5.47, 0.83], "O18": [-0.11, 1.6, 2.34], "O20": [9.14, 8.14, 1.86], "O21": [4.16, 8.86, 1.36], "O22": [9.98, 1.93, 10.32], "O23": [0.56, 4.05, 1.0], "O24": [5.88, 5.98, 1.16], "O25": [1.13, 0.82, 8.41], "O26": [8.1, 2.63, 5.74], "O27": [6.09, 9.48, 9.11], "O28": [4.45, 7.45, 10.32], "O29": [3.12, 7.28, 5.52], "O31": [8.15, 6.04, 3.36], "O32": [8.24, 9.11, 7.04], "O33": [9.27, 5.59, 5.76], "O35": [6.13, 3.3, 7.05], "O37": [2.32, 0.0, 2.82], "O38": [9.66, 6.8, 7.9], "O40": [7.28, 4.47, 10.21], "O41": [4.92, 6.29, 3.83], "O45": [10.49, 4.55, 9.69], "O46": [9.65, 10.86, 4.64], "O47": [6.67, 0.33, 7.01], "O48": [6.88, 1.68, 10.68], "O49": [2.12, 8.75, 8.12], "O50": [-0.26, 9.65, 2.53], "O51": [0.75, 8.03, 5.86], "O52": [1.59, 4.79, 4.21], "O53": [10.49, 10.51, 0.16], "O55": [4.57, 3.3, 0.94], "O56": [4.63, 1.07, 5.1], "O57": [8.45, 3.98, 7.85], "O58": [4.2, 3.36, 4.09], "O59": [4.58, 0.66, 1.82], "O60": [3.21, 5.32, 1.53], "O61": [2.91, 2.02, 7.08], "O63": [8.94, 8.08, 4.75], "O64": [0.24, 3.43, 6.71], "O66": [4.91, 4.91, 9.42], "O67": [7.66, 7.62, 10.69], "O68": [3.84, 4.72, 6.65], "Sn70": [6.56, 0.49, 9.05], "Sn72": [4.9, 4.71, 2.55], "Sn73": [7.96, 4.35, 4.52], "Sn75": [8.54, 0.01, 6.21], "Sn76": [10.01, 6.47, 3.96], "Sn77": [1.59, 6.71, 4.34], "Sn78": [3.62, 1.5, 3.35], "Sn79": [10.28, 4.89, 7.64], "Sn81": [0.59, 3.43, 3.15], "Sn83": [9.74, 1.1, 1.21], "Sn84": [8.5, 9.48, 3.35], "Sn85": [7.93, 7.2, 6.33], "Sn86": [2.71, 7.21, 0.88], "Sn87": [6.17, 6.37, 10.01], "Sn88": [2.47, 9.13, 6.1], "Sn89": [3.08, 10.56, 0.89], "Sn90": [10.32, 0.23, 9.23], "Sn91": [7.65, 6.85, 1.6], "Sn92": [4.43, 2.88, 6.06], "Sn93": [2.48, 3.54, 0.58], "Sn94": [4.14, 8.8, 8.83], "Sn95": [5.71, 3.23, 10.14], "Sn96": [8.15, 8.66, 9.02], "Sn97": [10.91, 8.71, 1.02], "Sn99": [9.02, 3.74, 10.79], "Sn100": [0.37, 7.76, 7.99], "Sn102": [2.93, 1.41, 9.1], "Sn103": [4.72, 8.2, 3.13], "Sn104": [6.7, 1.56, 2.1], "P105": [7.62, 2.8, 7.27]}}, {"charge": "−1", "unpaired_electrons": 0, "carriers": "some spread over the cell", "bonds_of_the_added_P": "O at 1.55, O at 1.58, O at 1.62 Å", "new_bonds_between_anions": ["O26–P105 at 1.62 Å", "O35–P105 at 1.59 Å", "O57–P105 at 1.56 Å"], "shortest_new_or_shortened_unbridged_contacts_between_the_films_cations": ["Sn76–Sn77 at 2.72 Å"], "unpaired_electrons_tried_in_either_method": [0], "starts": {"HSE06": 1, "r²SCAN": 23}, "largest_force_ev_per_angstrom": 0.015, "relaxed_positions_of_atoms_that_moved_over_0.15_angstrom": {"O1": [2.67, 7.61, 2.92], "O4": [8.28, -0.01, 1.95], "O5": [6.76, 5.59, 5.79], "O6": [4.96, 1.81, 8.93], "O7": [2.31, 1.44, 0.1], "O9": [6.62, 3.83, 3.18], "O10": [2.36, 2.77, 2.42], "O11": [1.03, 1.97, 4.53], "O12": [8.5, 2.67, 1.47], "O13": [1.82, 9.03, 0.37], "O14": [7.07, 7.06, 8.27], "O15": [4.09, 9.52, 4.44], "O16": [9.86, 4.18, 3.71], "O17": [9.06, 5.46, 0.83], "O18": [-0.1, 1.59, 2.33], "O20": [9.15, 8.13, 1.86], "O21": [4.17, 8.86, 1.36], "O22": [9.99, 1.93, 10.32], "O23": [0.56, 4.05, 1.0], "O24": [5.88, 5.98, 1.17], "O25": [1.14, 0.81, 8.4], "O26": [8.12, 2.6, 5.76], "O27": [6.1, 9.5, 9.11], "O28": [4.45, 7.45, 10.32], "O29": [3.13, 7.27, 5.52], "O31": [8.15, 6.04, 3.36], "O32": [8.24, 9.14, 7.04], "O33": [9.29, 5.58, 5.75], "O35": [6.14, 3.31, 7.04], "O37": [2.33, 0.0, 2.82], "O38": [9.64, 6.81, 7.88], "O40": [7.28, 4.48, 10.2], "O41": [4.92, 6.29, 3.83], "O45": [10.48, 4.55, 9.68], "O46": [9.65, 10.87, 4.62], "O47": [6.67, 0.34, 6.99], "O48": [6.91, 1.71, 10.67], "O49": [2.12, 8.75, 8.11], "O50": [-0.26, 9.64, 2.53], "O51": [0.75, 8.02, 5.85], "O52": [1.59, 4.78, 4.21], "O53": [10.5, 10.51, 0.15], "O55": [4.58, 3.3, 0.95], "O56": [4.65, 1.07, 5.09], "O57": [8.46, 3.98, 7.86], "O58": [4.21, 3.36, 4.08], "O59": [4.58, 0.66, 1.81], "O60": [3.21, 5.31, 1.52], "O61": [2.92, 2.01, 7.07], "O63": [8.95, 8.08, 4.75], "O64": [0.25, 3.43, 6.72], "O66": [4.9, 4.9, 9.42], "O67": [7.66, 7.62, 10.7], "O68": [3.85, 4.71, 6.63], "Sn70": [6.58, 0.52, 9.04], "Sn72": [4.91, 4.7, 2.56], "Sn73": [7.97, 4.35, 4.53], "Sn74": [5.53, 10.14, 5.68], "Sn75": [8.54, 0.04, 6.19], "Sn76": [10.02, 6.46, 3.95], "Sn77": [1.59, 6.71, 4.34], "Sn78": [3.63, 1.49, 3.34], "Sn79": [10.29, 4.89, 7.63], "Sn81": [0.59, 3.43, 3.14], "Sn83": [9.75, 1.1, 1.2], "Sn84": [8.51, 9.47, 3.34], "Sn85": [7.95, 7.21, 6.33], "Sn86": [2.71, 7.21, 0.87], "Sn87": [6.17, 6.37, 10.0], "Sn88": [2.48, 9.13, 6.09], "Sn89": [3.08, 10.55, 0.89], "Sn90": [10.33, 0.23, 9.23], "Sn91": [7.65, 6.84, 1.59], "Sn92": [4.44, 2.87, 6.06], "Sn93": [2.48, 3.54, 0.58], "Sn94": [4.15, 8.8, 8.83], "Sn95": [5.71, 3.24, 10.15], "Sn96": [8.14, 8.68, 9.02], "Sn97": [10.92, 8.7, 1.01], "Sn99": [9.01, 3.74, 10.78], "Sn100": [0.37, 7.76, 7.98], "Sn102": [2.94, 1.4, 9.1], "Sn103": [4.73, 8.2, 3.12], "Sn104": [6.72, 1.56, 2.13], "P105": [7.62, 2.8, 7.29]}}]}